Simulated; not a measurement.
{"fragment": "CH2CH(CH)O", "formula": "C3H4O", "face": "Ir(211)", "about": "Part of a network of reactions for the thermal atomic layer deposition of Ir on itself. The slab was cut from the crystal at rev-vdW-DF2's lattice (a = 3.859 Å), and is 8.5 Å thick, with its lowest 50% of atoms held. It has (111) terraces three atoms wide, between (100) steps. In rev-vdW-DF2's tests of this slab with Cl, CO and an adatom, a finer k-mesh than the energies' moved an energy of adsorption by up to 0.008 eV (0.4%), a wider cell (where the site was the same) by 0.009 eV (0.5%), and more held layers by 0.02 eV (1.2%), where the percentages are of those energies' mean size.", "method": "Plane-wave PAW DFT. rev-vdW-DF2 made the structures and vibrations, from starts that learned potentials proposed, and r²SCAN+rVV10, optB88-vdW and RPBE are single points on those structures. optB88-vdW is close kin to rev-vdW-DF2, so their agreement shows little, and RPBE has no dispersion, so it binds large fragments too weakly. A star marks what is adsorbed. Each fragment is alone in its cell on a clean face, where a film that grows is crowded and rough. Energies are electronic, with no zero-point energy unless they say so. The slab is Ir72, with its lowest 36 atoms held, in a cell of 1.09 nm² by 25 Å, with a dipole correction. Its k-mesh is 2×2 shifted for structures and 3×3 shifted for energies, which are extrapolated from a Gaussian smearing of 0.2 eV. Each energy had a search for lower electronic states. rev-vdW-DF2's also tested for a magnet, and the other methods have spin only where it found one. Free molecules and solids were relaxed in rev-vdW-DF2 too, in cells and meshes of their own, and each method has one cutoff for them and the slab. Atoms count as bonded within 1.22 times the sum of their covalent radii plus 0.1 Å, and hollows of different stacking aren't told apart. Wavenumbers are with the slab held still, so by the reduced mass the stretch of a bond to one of its atoms is too low, by up to about half where that atom is much the lighter.", "search": "The learned potential PET-MAD relaxed 112 starts, which were made by docking it at random sites. It then tried 64 changes to the lowest. Another learned potential relaxed 144 more starts. DFT relaxed 3 of the proposed structures.", "known_errors": ["Against 9 binding energies of H, O and small molecules on Ru, Rh and Ir, derived from measurements, the mean absolute error was 0.33 eV (29% of the mean size) in rev-vdW-DF2, 0.49 (43%) in r²SCAN+rVV10, 0.33 (29%) in optB88-vdW and 0.29 (25%) in RPBE. In rev-vdW-DF2, all of them were too strong. RPBE's error is mostly that of NH₃ and two alkanes, which it binds too weakly or not at all. In rev-vdW-DF2, 7 differences between them of over 0.2 eV (0.61 on average) were 25% off, and 100% had the right sign. So rev-vdW-DF2 missed our pass mark (0.2 eV and 25%, with differences under 50% off and 85% right in sign). Trends between faces are barely tested. No measured case had a halogen, a precursor or a large ligand, or was on Mo or a compound.", "A random 75 early fragments were searched again, about three times as hard and from another seed. In rev-vdW-DF2 that found a state over 0.1 eV lower (3% of a mean formation energy) in 6 of them, by at most 0.8 eV. The larger ones among them had had about 50 to 65 starts on PET-MAD, where later ones have 112."], "first_starts_that_became_something_else_on_PET-MAD": {"CH2C(CH)O* + H*": 14, "CH2CHO* + CH*": 6, "CH2CHCHO*": 5, "CH2CH(C)O* + H*": 4, "others": 12}, "formation_energy_eV": {"reaction": "3 CH4(g) + H2O(g) → CH2CH(CH)O* + 5 H2(g)", "rev-vdW-DF2": 2.4, "r²SCAN+rVV10": 2.43, "optB88-vdW": 2.47, "RPBE": 4.25, "range": "1.85 eV, 64% of their mean size (0.07 eV without RPBE)", "signs": "agree"}, "in_rev-vdW-DF2": {"bonded": "C to 2 Ir; C to 1 Ir; O to 2 Ir", "bonds_to_the_slab_Å": {"C1–Ir(s)": [2.05, 2.09], "C5–Ir(s)": [2.13], "O8–Ir(s)": [2.08, 2.13]}, "own_bonds_Å": {"C1–H2": 1.1, "C1–C3": 1.51, "C3–H4": 1.11, "C3–C5": 1.52, "C5–H6": 1.1, "C5–H7": 1.1, "C3–O8": 1.45}, "bader_charge_e": -0.71, "bader_charges_e": {"C1": -0.24, "H2": 0.04, "C3": 0.46, "H4": 0.03, "C5": -0.12, "H6": 0.01, "H7": 0.02, "O8": -0.92}, "work_function_eV": {"clean": 5.53, "with_it": 5.09}, "d_band_centre_of_the_bonded_atoms_when_clean_eV": -2.1, "largest_move_of_a_slab_atom_Å": 0.13, "wavenumbers_cm-1": "180 255 303 340 434 465 519 621 694 732 826 840 941 965 1076 1104 1168 1213 1259 1381 2861 2938 2950 2993", "poses_and_their_eV_above_it_on_the_structures_mesh": [["C to 2 Ir; C to 1 Ir; O to 2 Ir", 0.0], ["C to 2 Ir; C to 1 Ir; O to 1 Ir", 0.17], ["C to 2 Ir; C to 1 Ir; O to 2 Ir", 0.28]], "structure_Å": "C1 0.00 0.00 0.80; H2 0.87 -0.31 1.40; C3 -0.68 1.19 1.41; H4 -1.00 0.96 2.45; C5 0.26 2.39 1.40; H6 1.17 2.15 1.96; H7 -0.22 3.26 1.89; O8 -1.90 1.57 0.73; Ir(s) 0.44 0.27 -1.23; Ir(s) -1.06 -1.56 -0.01; Ir(s) 0.79 2.88 -0.60; Ir(s) -1.67 2.02 -1.34; Ir(s) -3.21 0.13 0.03"}, "run_times": ["a search for a fragment's poses with the learned potential PET-MAD (80 atoms): 449 s on 16 vCPUs (Intel Xeon).", "relaxations with a learned potential, and not DFT (80 atoms): 20 s on one shared H100.", "rev-vdW-DF2 relaxation of a slab, 4 runs (72 to 80 atoms): 37 to 248 s each on 16 vCPUs (AMD EPYC, Intel Xeon).", "rev-vdW-DF2 single point on a slab, with a search for lower electronic states, 3 runs (72 to 80 atoms): 23 to 325 s each on 16 vCPUs (AMD EPYC).", "r²SCAN+rVV10 single point on a slab, with a search for lower electronic states, 2 runs (72 to 80 atoms): 120 to 545 s each on 16 vCPUs (AMD EPYC, Intel Xeon).", "optB88-vdW single point on a slab, with a search for lower electronic states, 2 runs (72 to 80 atoms): 48 to 225 s each on 16 vCPUs (AMD EPYC, Intel Xeon).", "RPBE single point on a slab, with a search for lower electronic states, 2 runs (72 to 80 atoms): 37 to 70 s each on 16 vCPUs (AMD EPYC).", "rev-vdW-DF2 force constants of an adsorbate by finite differences in the DFT code, 2 runs (80 atoms): 420 to 456 s each on 16 vCPUs (AMD EPYC)."]}